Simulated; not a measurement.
{"formula": "SrBe3O4", "space_group": "P-62c", "property": "Pockels effect", "method": {"name": "r²SCAN perturbation theory for χ⁽²⁾, the Raman tensors, the Born charges and the vibrations at Γ, in a clamped cell at 0 K and at low optical frequency", "program": "The DFT code, with our own scripts for combining those by Veithen, Gonze and Ghosez's formula", "known_error": "In our tests on ten bulk crystals with gaps over 1.5 eV in r²SCAN, a main entry was typically 16% from the measured one and 0.6 to 1.3 times it, but three or four times off against films of AlN and GaN, and other entries were rougher."}, "notes": ["r is in Voigt's notation, with x along a and z along c. Symmetry gives the entries that aren't listed, and all change sign in the inverted crystal.", "Each largest value is over all polarisations of the light and directions of the field. The field's sense, which isn't given, is the one that makes r positive, and its parts' signs follow that.", "A field E changes the refractive index n by −n³rE/2.", "The remaining notes are on the crystal's structure and ground state.", "The gap in r²SCAN is typically 20 to 30% too narrow, by our tests."], "values": {"largest_r_pm_per_V": 0.25, "largest_n3r_pm_per_V": 1.27, "largest_n3r_over_the_permittivity_along_the_field_pm_per_V": 0.16, "of_the_largest_r": {"light_polarised": "along a", "field": "along a", "electrons_part_pm_per_V": 0.36, "ions_part_pm_per_V": -0.11, "clamped_permittivity_along_the_field": 8.02, "vibrations_that_give_most": [{"frequency_cm-1": 171, "part_pm_per_V": 0.28, "kinetic_energy": "48% on Sr, 41% on O and 11% on Be"}, {"frequency_cm-1": 143, "part_pm_per_V": -0.11, "kinetic_energy": "68% on O and 29% on Sr"}, {"frequency_cm-1": 298, "part_pm_per_V": -0.11, "kinetic_energy": "95% on O"}]}, "r_pm_per_V": {"r11": -0.25}, "electrons_parts_pm_per_V": {"r11": -0.36}, "ions_parts_pm_per_V": {"r11": 0.11}, "refractive_indices_for_light_polarised": {"across c": 1.721, "along c": 1.736}}, "structure": {"cell": {"a": 4.587, "c": 8.917}, "sites": [["Sr", "2c", "1/3", "2/3", 0.25], ["Be", "2a", 0, 0, 0], ["Be", "4f", "1/3", "2/3", 0.5711], ["O", "2d", "2/3", "1/3", 0.25], ["O", "6g", 0.3344, 0, 0]], "relaxed_in": "r²SCAN", "starting_structure": "a measured one from the Crystallography Open Database"}, "ground_state": {"method": "r²SCAN", "program": "dft", "energy_above_hull_meV_per_atom": 0, "magnetic_order": "none"}, "notes_on_the_results": {"notes": ["The electrons' response keeps r²SCAN's own gap, which is about 4.7 eV on its k-mesh, though a mesh can miss the band edges. The cell is clamped, as above its acoustic resonances, so the part that a piezoelectric strain adds is left out.", "The product n³r is largest for about the same light and field as r.", "The ratio of n³r to the clamped permittivity along the field is largest for about the same light and field as r."]}, "run_times": {"this_property": ["r²SCAN DFPT Raman tensors and χ⁽²⁾ with their ground state (16 atoms, 32 k-points, 75-point k-mesh for the density and further k-points of its own for the field's response): 16 s on 16 vCPUs (AMD EPYC).", "r²SCAN DFPT Γ-point phonons, permittivity and Born charges with their ground state (16 atoms, 75 k-points, further k-points of its own for the field's response): 21 s on 16 vCPUs (AMD EPYC).", "Together these used 9.9 vCPU-minutes."]}}